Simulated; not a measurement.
{"formula": "CsCdScSe3", "space_group": "P2_1/m", "property": "orbital make-up of the electronic states", "method": {"name": "r²SCAN+rVV10, with Löwdin's projections of the states", "program": "our DFT code", "known_error": "In our tests on 61 crystals, our DFT code and VASP agreed within 0.05 eV on a centre and 1 point on a share nine times in ten, but another choice of orbitals often changes a share by 10 to 60% of itself, and typically moves a centre by 0.1 eV, or by 0.3 for an early metal's d and 0.7 for a metal's p."}, "notes": ["Our DFT code projects the states on free atoms' orbitals, made orthogonal by Löwdin's method, and our own script averages over energy, so counts and shares are approximate.", "A shell's centre is the mean energy of the middle 80% of its filled states, over all its element's atoms, and its marks are the means around their 10% and 90% points. Its count includes its share of the bonds, so a formally empty shell has one too.", "In our tests against measurement (in arXiv:1505.05245 and arXiv:2007.11150), r²SCAN put the d states of Zn and Cd 1.6 to 3.2 eV too high.", "Energies are from the valence-band top, and states are counted down to −17 eV. A shell may have gaps between its marks, so its centre is a mean and needn't be a level. Weight in a distant band can pull a mark far out, and the centre too.", "The shares of the highest filled and the lowest empty state are means over any states that are degenerate with them. Those within 0.3 eV can differ, since a flatter band nearby can outweigh that state.", "The rest of the states lies in shells that aren't named, such as most elements' outer s, or in no orbital, as between the atoms. Most metals' empty p shells aren't projected on, so their neighbours' counts and shares take in part of that weight.", "The empty d shell of Cs isn't projected on, so the other atoms' shares take in part of that weight.", "The d shell of Sc is wide enough to take in part of the neighbours' states, so its weight in the filled states can be too high.", "These states are calculated without spin–orbit coupling, which would split Cs 5p and Se 4p.", "The remaining notes are on the crystal's structure and ground state.", "The gap in r²SCAN+rVV10 is typically 20 to 30% too narrow, by our tests."], "structure": {"cell": {"a": 9.13, "b": 4.105, "c": 10.36, "beta": 111.99}, "sites": [["Cs", "2e", 0.2333, 0.25, 0.2555], ["Cd", "2e", 0.0813, 0.25, 0.6176], ["Sc", "2e", 0.6679, 0.25, 0.1248], ["Se", "2e", 0.1275, 0.25, 0.8782], ["Se", "2e", 0.5191, 0.25, 0.8549], ["Se", "2e", 0.7685, 0.25, 0.4389]], "relaxed_in": "r²SCAN+rVV10", "starting_structure": "a calculated one from the Alexandria database"}, "values": {"filled_shells": {"Cs 5p": {"electrons_per_atom": 6.0, "centre_eV": -8.16, "lower_mark_eV": -8.6, "upper_mark_eV": -7.9}, "Cd 4d": {"electrons_per_atom": 10.0, "centre_eV": -8.32, "lower_mark_eV": -8.7, "upper_mark_eV": -8.0}, "Sc 3d": {"electrons_per_atom": 1.6, "centre_eV": null, "lower_mark_eV": null, "upper_mark_eV": -1.0}, "Se 4p": {"electrons_per_atom": 5.0, "centre_eV": -1.84, "lower_mark_eV": -3.7, "upper_mark_eV": -0.7}}, "shares_within_0.3_eV_of_the_valence_band_top_percent": {"Se 4p": 93, "Sc 3d": 3, "Cd 4d": 1, "the rest": 3}, "shares_within_0.3_eV_of_the_conduction_band_bottom_percent": {"Sc 3d": 80, "Se 4p": 7, "the rest": 13}, "shares_of_the_highest_filled_state_percent": {"Se 4p": 96, "Sc 3d": 1, "Cd 4d": 1, "the rest": 2}, "shares_of_the_lowest_empty_state_percent": {"Sc 3d": 79, "Se 4p": 6, "the rest": 16}}, "ground_state": {"method": "r²SCAN+rVV10", "program": "our DFT code", "energy_above_hull_meV_per_atom": 42, "magnetic_order": "none"}, "notes_on_the_results": {"notes": ["Part of Sc 3d lies far down, among the s bands, which pull its lower mark down to −7.8 eV, and can pull its centre too, which comes out at −2.01 eV, so neither is given as a value.", "The highest energy at which Cs 5p holds most of the states is −7.79 eV, and the next band begins 3.35 eV above that."]}, "run_times": {"this_property": ["Our DFT code, r²SCAN+rVV10 single point with density of states (12 atoms, 54 k-points, 588-point k-mesh for the density of states): 66 s on 16 vCPUs (Intel Xeon)."]}}